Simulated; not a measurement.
{"formula": "LaMg3Sb3", "space_group": "R-3", "property": "large polarons", "method": {"name": "r²SCAN+rVV10, by Fröhlich's model and Feynman's solution of it, from the band masses, the Born charges and the vibrations at Γ, with the response to a field in r²SCAN", "program": "dft", "known_error": "In our tests on six simple semiconductors and halides, the electrons' coupling lay within 20% of the value that follows from measurements in five (listed by Devreese, arXiv:cond-mat/0004497) and was half of it in CuCl (whose measured phonon we took from memory), and holes, edges of d or f bands and compounds of Pb, Bi or Po weren't tested."}, "notes": ["Spin–orbit coupling is left out. Where an edge is made of the levels of Sb, other than s levels, it can change that carrier's mass severalfold, and the other values change with the mass.", "Masses are in electron masses, at the polar phonons' energy from each band edge, and α is the Fröhlich coupling. The model leaves out short-range forces, which can trap a carrier whatever its α.", "Here k is in the reciprocal vectors of the cell that is given.", "The remaining notes are on the crystal's structure and ground state.", "Without spin–orbit coupling, a narrow gap in r²SCAN+rVV10 of a compound of Sb, Te, Hg or Tl can be too wide as well as too narrow.", "With spin–orbit coupling a gap in r²SCAN+rVV10 is usually too narrow, so it needn't be nearer the real one than the gap without."], "caution": "Some of these results are doubtful; see the notes after them.", "values": {"electron_frohlich_coupling": 0.821, "electron_polaron_binding_meV": 19, "electron_polaron_mass_m_e": 0.6, "hole_frohlich_coupling": 0.58, "hole_polaron_binding_meV": 14, "hole_polaron_mass_m_e": 0.36, "mean_longitudinal_polar_phonon_meV": 23}, "structure": {"cell": {"a": 8.122, "c": 22.649}, "sites": [["La", "6c", 0, 0, 0.1662], ["Mg", "18f", 0.0041, 0.3263, 0.6221], ["Sb", "18f", 0.0027, 0.3416, 0.4174]], "relaxed_in": "r²SCAN+rVV10", "starting_structure": "a calculated one from the Alexandria database"}, "ground_state": {"method": "r²SCAN+rVV10", "program": "dft", "energy_above_hull_meV_per_atom": 0, "magnetic_order": "none"}, "notes_on_the_results": {"notes": ["ε∞ is 10.53 and ε₀ is 17.8, and 1/ε∞ − 1/ε₀, as a mean over directions, is 0.0386. The longitudinal polar modes that screen most lie between 14 and 33 meV.", "Electrons, at a point near k = (0, 0.5, 0.6): the conductivity mass is 0.48, and α uses ⟨√m⟩² = 0.73. Summed over the polar modes, α is 0.82, and with a mean phonon of 23 meV the length √(ħ/2mω) is 15.0 Å. The polaron is bound by 19.3 meV, and its mass is 0.60. With the band's anisotropy, the coupling adds to the polaron's mass, to first order, as α = 1.25 would in a round band. By direction and band, the masses run from about 0.18 to 7.2 or more, so one mass stands for them only roughly.", "Holes, at Γ: the conductivity mass is 0.32, and α uses ⟨√m⟩² = 0.38. Summed over the polar modes, α is 0.58, and with a mean phonon of 23 meV the length √(ħ/2mω) is 20.7 Å. The polaron is bound by 13.6 meV, and its mass is 0.36. With the band's anisotropy, the coupling adds to the polaron's mass, to first order, as α = 0.77 would in a round band. By direction and band, the masses run from about 0.13 to 0.78 or more, so one mass stands for them only roughly.", "Each band within 0.12 eV of an edge is calculated out to 0.4 Å⁻¹ from it, and interpolated smoothly between the calculated directions. The conductivity mass is from the carriers' mean squared speed in those bands, by Boltzmann's weights. Their kT is set to two fifths of the phonons' energy, so that a parabolic band's current would be carried at that energy.", "For the coupling and the range of masses, a band is taken as a parabola in each direction, which understates α and the polaron's mass where it flattens further out. Where it doesn't reach the phonons' energy, the parabola is fitted where it comes nearest to that, and is rough. In the coupling, a split-off band counts by its Boltzmann factor at 300 K, or is left out if it's over 0.04 eV away and flat in some direction. A polaron's mass is the conductivity mass times the factor that Feynman's whole solution gives for the ellipsoid that best fits its band.", "With so narrow a calculated gap, ε∞ and a light band's mass can be far off, and the polarons' values with them."]}, "run_times": {"this_property": ["r²SCAN+rVV10 finite-difference Γ-point phonons with their ground state (14 atoms, 50 k-points): 2.5 min on 16 vCPUs (Intel Xeon).", "r²SCAN DFPT permittivity and Born charges with their ground state (14 atoms, 50 k-points, 5×5×5 k-mesh for the density and further k-points of its own for the field's response): 1.7 min on 16 vCPUs (AMD EPYC).", "r²SCAN+rVV10 single point with band energies, 2 runs (14 atoms, 25 k-points): 19 s (bands at 77 k-points) and 30 s (bands at 393 k-points) on 16 vCPUs (Intel Xeon).", "r²SCAN+rVV10 single point with band energies (14 atoms, 25 k-points, bands at 1 k-point): 10 s on 4 vCPUs (Intel Xeon).", "Together these used 80 vCPU-minutes."]}}